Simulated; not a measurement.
{"formula": "Rb2Mo2O7", "space_group": "Ama2", "property": "effective masses", "method": {"name": "r²SCAN without spin–orbit coupling or phonons, as the bare bands' conductivity masses, averaged over each edge's carriers at 300 K", "program": "The DFT code and BoltzTraP2 26.3.1"}, "notes": ["A carrier's mass is the harmonic mean over directions.", "The distance to the next band is the least at one k-point, among the states within 0.1 eV of the edge.", "A density-of-states mass gives the effective density of states at 300 K, and can lie under the conductivity mass where a band isn't parabolic.", "Values are capped at 50 mₑ. A heavier mass is only rough, and the interpolation's noise can make it far too light.", "Coordinates of k are in the reciprocal axes of the conventional cell.", "The remaining notes are on the crystal's structure and ground state.", "A real form can lie above another if it is made at high pressure or temperature. DFT can also misrank two forms, as r²SCAN puts rutile above anatase, and hcp Co above bcc.", "In a wide-gap oxide of Ti, V, Nb, Ta, Mo or W, the gap in r²SCAN is typically 0 to 15% below the measured edge of absorption, by our tests."], "caution": "Some of these results are doubtful; see the notes after them.", "structure": {"cell": {"a": 11.918, "b": 12.881, "c": 10.267}, "sites": [["Rb", "4a", 0, 0, 0], ["Rb", "4b", 0.25, 0.0166, 0.2406], ["Rb", "4b", 0.25, 0.2486, 0.479], ["Rb", "4b", 0.25, 0.2876, 0.9991], ["Mo", "4a", 0, 0, 0.5652], ["Mo", "4b", 0.25, 0.0327, 0.7898], ["Mo", "8c", 0.0136, 0.2473, 0.7323], ["O", "4b", 0.25, 0.024, 0.9608], ["O", "4b", 0.25, 0.1621, 0.7414], ["O", "8c", 0.0317, 0.1421, 0.6085], ["O", "8c", 0.0383, 0.2053, 0.891], ["O", "8c", 0.1014, 0.3498, 0.6878], ["O", "8c", 0.1113, 0.4814, 0.9619], ["O", "8c", 0.1237, 0.2068, 0.2261], ["O", "8c", 0.1238, 0.4719, 0.2329]], "relaxed_in": "r²SCAN", "starting_structure": "a measured one from the Crystallography Open Database"}, "values": {"electron_mass_mₑ": 22, "electron_masses_by_direction_mₑ": {"along a": 12, "along b": 27, "along c": "over 50"}, "electron_density_of_states_mass_mₑ": 15, "effective_density_of_conduction_states_at_300_K_per_cm3": 1.4e+21, "conduction_bottom_at": "zone-boundary point k = (0, 0.5, 0.5)", "distance_to_the_next_conduction_band_eV": 0.0, "hole_mass_mₑ": 13, "hole_masses_by_direction_mₑ": {"along a": 5.7, "along b": 39, "along c": 44}, "hole_density_of_states_mass_mₑ": 9.5, "effective_density_of_valence_states_at_300_K_per_cm3": 7.3e+20, "valence_top_at": "zone-boundary point k = (0, 1, 0)", "distance_to_the_next_valence_band_eV": 0.0}, "ground_state": {"method": "r²SCAN", "program": "dft", "energy_above_hull_meV_per_atom": 6, "magnetic_order": "none"}, "notes_on_the_results": {"notes": ["Electrons, whose edge lies at the zone-boundary point k = (0, 0.5, 0.5): 11.7 mₑ along a, 26.9 along b and 75 along c, with a harmonic mean of 22.1. Their density-of-states mass, with all bands and valleys, is 14.9 mₑ. At the edge's own wavevector, the next band lies 0.07 eV higher. Among the states within 0.1 eV of the edge, that vertical distance falls to zero.", "The remaining notes are on the crystal's structure and ground state.", "The crystal lies 6 meV per atom above another structure of this formula, one built by analogy with a form of K₂Mo₂O₇, in space group P-1."], "on_the_method": {"known_error": "We have no test on bands as narrow as its electrons' and holes', whose masses depend strongly on the functional, and whose real carriers often hop as small polarons."}}, "run_times": {"this_property": ["r²SCAN single point with band energies, 5 runs (44 atoms, 16 k-points): from 28 s (bands at 18 k-points) to 6.7 min (bands at 320 k-points) on 16 vCPUs (AMD EPYC), summing to 16 min.", "r²SCAN single point with band energies (44 atoms, 16 k-points, bands at 1 k-point): 34 s on 4 vCPUs (AMD EPYC).", "BoltzTraP2, band interpolation and Boltzmann transport (44 atoms, 24 bands, 124 irreducible k-points): 5 s on 4 vCPUs (AMD EPYC).", "Together these used 4.3 vCPU-hours."]}}